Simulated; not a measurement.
{"formula": "CaLa", "space_group": "P-3m1", "property": "relaxed structure and formation energy", "method": {"name": "r²SCAN", "program": "dft", "known_error": "On alloys and other crystals with few anions or none in our tests, it missed measured formation enthalpies by 0.05 eV per atom and volumes by 1.5% on average. Its competing phases and elements may have used any of our builds. Put on one zero, their energies agreed within 0.13 meV per atom in nine of ten, but about one magnetic run in fifty ended in another state."}, "notes": ["A learned potential took the relaxation's first steps, and DFT finished it. No distortion of lower symmetry was looked for, except any that an order of spins or orbitals brings, so the crystal may be unstable against one.", "The hull is built from a list of measured and predicted phases of these elements, in the same method. Most of those were relaxed by a learned potential and then loosely by DFT, which in a few left the potential's cell as it was.", "The states at the Fermi level are averaged over about 0.1 eV.", "The formation energy is relative to fcc Ca and double hcp La.", "r²SCAN can give a metal moments that are too large, or that the real one lacks, and can choose the wrong order."], "structure": {"cell": {"a": 3.865, "c": 12.723}, "sites": [["Ca", "2d", "1/3", "2/3", 0.129], ["La", "2d", "1/3", "2/3", 0.6173]], "relaxed_in": "r²SCAN", "before_relaxation": {"source": "a calculated one from the Alexandria database", "space_group": "P-3m1", "cell": {"a": 3.814, "c": 12.666}, "sites": [["Ca", "2d", "1/3", "2/3", 0.1286], ["La", "2d", "1/3", "2/3", 0.6139]]}}, "values": {"formation_energy_eV_per_atom": 0.008, "energy_above_hull_meV_per_atom": 8, "cohesive_energy_eV_per_atom": 3.0, "band_gap_eV": 0.0, "states_at_fermi_level_per_eV_per_atom": 0.84, "unenhanced_sommerfeld_coefficient_mJ_per_K2_per_mol_of_atoms": 1.99, "density_g_per_cm3": 3.61, "volume_Å3_per_atom": 41.15, "magnetic_order": "ferromagnetic", "kind_of_order_is_decided_in_this_method": true, "net_moment_μB_per_formula_unit": 0.14, "dimensions_of_bonding": 3, "is_polar": false, "nearest_neighbours_Å": {"La–La": 3.73, "Ca–Ca": 3.87}, "neighbours": {"Ca": "9 Ca (6 at 3.87 and 3 at 3.97 Å) and 3 La at 3.92 Å [anticuboctahedron]", "La": "9 La (3 at 3.73 and 6 at 3.87 Å) and 3 Ca at 3.92 Å [anticuboctahedron]"}, "lowest_mixture_of_other_formulas": [{"formula": "Ca", "share_of_atoms": 0.5}, {"formula": "La", "share_of_atoms": 0.5}], "energy_above_that_mixture_meV_per_atom": 8}, "notes_on_the_results": {"notes": ["Another structure of this formula, one from Alexandria in space group P4/nmm, lies 7 meV per atom above the crystal."]}, "run_times": {"relaxation_and_ground_state": ["The learned potential PET-MAD, first guess at the structure, which DFT may not use (4 atoms): 15 s on 4 vCPUs (AMD EPYC).", "r²SCAN single point, 8 runs: from 9 s (4 atoms, 300 k-points, light settings) to 77 s (4 atoms, 300 k-points, spin-polarised, light settings) on 4 vCPUs (Intel Xeon), summing to 4.2 min.", "r²SCAN single point, 5 runs (spin-polarised, light settings): from 12 s (8 atoms, 200 k-points) to 3.4 min (16 atoms, 144 k-points) on 16 vCPUs, summing to 4.7 min.", "r²SCAN relaxation, 4 runs (spin-polarised): from 24 s (4 atoms, 300 k-points, 7 steps) to 3.0 min (8 atoms, 867 k-points, 5 steps) on 16 vCPUs, summing to 4.5 min.", "r²SCAN single point with band energies (4 atoms, 1,734 k-points, bands at 206 k-points, spin-polarised): 61 s on 16 vCPUs (Intel Xeon).", "Together these used 3.0 vCPU-hours."]}}